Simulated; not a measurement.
{"material": "amorphous SiO₂/largely crystalline HfO₂ with an oxide layer of 50% Ce and 50% Y", "family": "dipole layers between amorphous silica and largely crystalline hafnia", "design": {"dopant": "Y", "codopant": "Ce", "share": 50}, "added_cations_1e14_per_cm2": {"Ce": 3.63, "Y": 3.63}, "method": "Learned potentials made this structure. NEP89 quenched the two films, and PET-MAD relaxed them, and then, with every mass set to 25 u, melted the middle of the stack at 5000 K, held it at 3200 K for 4.5 ps, cooled it to 1400 K in 9 ps and then to 100 K, and relaxed it. r²SCAN at 500 eV (PAW, Γ point, dipole correction) then relaxed it for up to 12 steps, towards 0.12 eV/Å. Atoms tagged 0 stayed where the potentials put them, and those tagged 2 moved as one body. The undoped stacks' and crystalline oxides' values were calculated beforehand in the DFT code, with the same PAW files. A threshold shift is the vacuum step of a blank, which is the same stack with a layer of HfO₂, less this stack's.", "check_against_measurements": "This method missed its check: for six elements, differences between mean shifts were 0.32 V off, where 0.25 was allowed and predicting no change gives 0.44. That supports a large change's direction, and not its size. The other quantities are unchecked. No measured shift was compared for Ce. Measured with Y alone, in other stacks: −0.14 V for 0.1 nm of its oxide, and −0.22 V for 0.7 nm (Zheng et al., IEEE Transactions on Electron Devices, 2022).", "limits": "There is no silicon channel, gate metal or fixed charge, and the layer was put at the interface by hand. The potentials have no explicit long-range electrostatics. PET-MAD's energies favour large dipoles more than r²SCAN's do, so it probably exaggerates differences between layers. The slab's free faces can set its gap. The melt's height is fixed by an assumed volume for each oxide, which the added thickness mostly repeats.", "note": "This is one small glass. Its step scatters from glass to glass by 0.6 to 1.2 V, depending on the layer, so only the mean of many is a prediction. A state's shares are as the DFT code divides it among the atoms, and another division would give other shares.", "zero_of_the_shifts": "The blank only adds HfO₂ to HfO₂, which should shift nothing, yet its vacuum step lies 0.26 ± 0.05 V from that of the stack with no layer, for an unknown cause. So the zero of these shifts is unsure by about that much, and those from the blank were mostly more negative than the measured ones.", "threshold_shift_of_all_cells_V": {"mean": -0.413, "standard_error": 0.062, "cells": 125, "mean_from_the_stack_with_no_layer": -0.145}, "left_out_of_the_mean_because": "the gap was under 0.2 eV", "r2SCAN": {"vacuum_step_hafnia_less_silica_eV": -0.725, "slab_gap_eV": 0.077, "highest_filled_state_shares": {"O": 0.68, "Si": 0.01, "Hf": 0.0, "Y": 0.01, "Ce": 0.31}, "lowest_empty_state_shares": {"O": 0.03, "Si": 0.0, "Hf": 0.0, "Y": 0.0, "Ce": 0.96}, "threshold_shift_V": -0.614, "largest_force_left_eV_per_angstrom": 1.305, "dopants": {"Ce": {"effective_coordination_number": 4.22, "oxygen_bond_angstrom": 2.203, "share_of_its_oxygens_on_Si": 0.69, "share_of_its_oxygens_on_Hf": 0.25}, "Y": {"effective_coordination_number": 5.66, "oxygen_bond_angstrom": 2.283, "share_of_its_oxygens_on_Si": 0.61, "share_of_its_oxygens_on_Hf": 0.33}}, "Si_O_Si_bridges": 38, "oxygens_on_one_Si": 20, "O_O_bonds": 0}, "structure_from_the_learned_potentials": {"cell_angstrom": [10.5, 10.5, 30.0], "elements": "O Si O O O O Si O O O Si O O O Si O O Si O Si O Si O O O Si O Si Si O Si Si O O O O Si O O O O O Si O O O O O Si Si Si Si O O O O O O O O Si O O Si Si Si O O Si O Si O Hf O O O Hf Hf Hf O O O Hf Hf O O O Hf Hf O O Hf O O O O Hf O O Hf Hf Hf O O O O O O Hf O Hf O O O O O Hf O Hf Hf O Hf O Hf O O O O O O Hf O Hf O O O O O Hf Hf O O O O O O O O Y O O Y O O Y Ce O O Ce O Ce O Ce O Y O", "tags": "1010111101100101101110101000101111011100001000010010101001000001011011002222222111221221121211111221122211222111212121212121212122112212121112111111111111111111111111", "positions_angstrom": [[6.409, 10.499, 17.546], [9.276, 6.598, 9.133], [2.801, 0.182, 11.534], [2.996, 5.014, 5.416], [7.079, 2.041, 11.541], [6.352, 7.183, 11.174], [9.714, 5.85, 12.025], [6.402, 3.528, 13.985], [1.563, 6.036, 7.146], [8.943, 6.497, 10.716], [2.385, 9.601, 12.651], [9.256, 2.443, 7.7], [2.486, 1.594, 9.14], [3.665, 8.842, 16.901], [8.118, 1.306, 7.589], [3.323, 9.72, 14.05], [4.703, 5.689, 12.722], [5.619, 5.34, 8.687], [4.885, 1.307, 10.317], [3.422, 0.628, 10.111], [8.697, 2.824, 13.306], [3.418, 9.474, 7.67], [9.561, 2.578, 16.451], [8.483, 7.932, 8.614], [8.142, 8.752, 12.564], [4.455, 5.193, 6.118], [5.246, 6.572, 5.756], [1.819, 4.564, 6.483], [3.621, 7.299, 16.554], [4.248, 5.209, 7.776], [5.87, 1.227, 16.617], [0.776, 3.506, 10.651], [3.166, 4.202, 14.875], [8.931, 5.894, 13.457], [0.328, 7.123, 9.079], [5.652, 8.63, 13.154], [6.726, 8.569, 11.854], [2.153, 4.267, 11.194], [0.644, 3.569, 8.987], [4.739, 2.2, 7.833], [10.146, 8.079, 6.705], [4.772, 8.794, 7.094], [4.16, 8.322, 13.689], [6.522, 4.073, 8.167], [7.016, 1.912, 6.555], [3.622, 9.763, 9.272], [6.17, 6.789, 8.214], [6.61, 9.959, 10.95], [5.922, 2.996, 7.076], [5.887, 7.631, 6.841], [6.472, 1.024, 10.383], [8.675, 8.676, 7.189], [5.397, 0.833, 13.304], [8.685, 10.321, 7.237], [0.624, 2.069, 11.334], [0.257, 4.085, 6.38], [2.465, 3.141, 7.004], [0.57, 6.698, 12.484], [2.119, 8.528, 7.523], [7.323, 1.287, 9.004], [10.026, 3.853, 7.833], [3.101, 0.407, 6.937], [5.366, 3.873, 5.816], [5.82, 5.691, 11.571], [0.922, 7.451, 7.586], [7.295, 3.313, 12.624], [7.072, 4.669, 11.782], [9.201, 5.213, 8.234], [1.789, 3.439, 15.368], [5.153, 5.194, 10.19], [3.167, 1.871, 7.684], [7.318, 8.254, 6.351], [9.773, 2.542, 23.055], [8.418, 9.546, 24.515], [3.167, 6.042, 24.525], [8.417, 6.041, 24.517], [9.785, 6.041, 23.048], [7.116, 4.289, 24.154], [9.785, 9.543, 23.046], [0.076, 7.535, 18.978], [4.774, 6.242, 17.092], [7.557, 6.539, 18.995], [1.871, 7.791, 24.155], [7.122, 7.792, 24.146], [1.732, 5.483, 19.681], [8.359, 0.806, 22.565], [5.968, 2.544, 24.583], [0.428, 2.488, 18.295], [8.721, 7.868, 20.193], [3.109, 4.284, 22.574], [1.73, 1.857, 14.964], [1.863, 0.794, 24.162], [3.078, 8.068, 12.418], [4.404, 9.902, 20.954], [4.426, 1.269, 15.979], [6.02, 2.747, 17.292], [5.623, 9.78, 19.382], [0.715, 2.542, 24.584], [5.638, 4.29, 22.77], [5.447, 2.656, 19.28], [2.993, 4.295, 20.473], [4.533, 6.042, 23.052], [0.389, 4.289, 22.772], [5.977, 6.047, 24.575], [1.54, 0.927, 17.871], [6.77, 1.319, 19.917], [3.122, 7.794, 22.571], [5.637, 0.796, 22.77], [4.521, 2.543, 23.062], [9.595, 0.818, 18.697], [2.943, 0.77, 20.401], [4.458, 5.801, 20.887], [5.978, 9.54, 24.576], [8.672, 8.821, 18.21], [5.648, 7.794, 22.758], [9.213, 0.121, 14.278], [7.116, 0.795, 24.154], [7.288, 9.358, 20.448], [4.532, 9.544, 23.054], [0.38, 9.576, 18.585], [3.159, 2.545, 24.543], [0.781, 5.904, 18.054], [8.36, 4.283, 22.566], [8.633, 4.353, 20.334], [0.726, 6.046, 24.579], [9.89, 4.312, 18.752], [3.167, 9.545, 24.526], [4.272, 2.584, 20.96], [0.389, 0.796, 22.771], [3.108, 0.806, 22.576], [5.468, 5.987, 19.181], [3.935, 7.223, 14.85], [1.864, 4.289, 24.161], [8.41, 2.544, 24.534], [4.287, 0.949, 18.885], [0.4, 7.793, 22.762], [5.241, 7.913, 19.077], [8.373, 7.794, 22.561], [8.498, 0.647, 20.484], [8.149, 7.128, 17.03], [9.786, 9.539, 20.802], [0.725, 9.539, 24.578], [6.725, 4.225, 19.79], [9.759, 6.129, 16.523], [7.134, 1.225, 15.579], [1.82, 9.795, 19.89], [0.668, 4.068, 14.324], [0.37, 9.524, 16.563], [0.155, 1.599, 13.356], [1.775, 2.608, 19.941], [9.355, 2.527, 20.867], [2.625, 0.112, 16.18], [4.228, 4.268, 18.818], [0.864, 9.765, 13.065], [8.725, 0.004, 16.585], [2.454, 5.487, 12.839], [2.168, 6.65, 16.834], [8.149, 8.46, 15.574], [9.004, 4.226, 15.294], [10.111, 4.41, 11.391], [5.295, 4.375, 15.682], [7.196, 5.422, 16.157], [7.132, 0.417, 13.565], [9.39, 6.069, 20.964], [9.71, 8.351, 13.982], [1.444, 3.779, 16.946]]}, "structure_after_r2SCAN": {"cell_angstrom": [10.5, 10.5, 30.0], "elements": "O Si O O O O Si O O O Si O O O Si O O Si O Si O Si O O O Si O Si Si O Si Si O O O O Si O O O O O Si O O O O O Si Si Si Si O O O O O O O O Si O O Si Si Si O O Si O Si O Hf O O O Hf Hf Hf O O O Hf Hf O O O Hf Hf O O Hf O O O O Hf O O Hf Hf Hf O O O O O O Hf O Hf O O O O O Hf O Hf Hf O Hf O Hf O O O O O O Hf O Hf O O O O O Hf Hf O O O O O O O O Y O O Y O O Y Ce O O Ce O Ce O Ce O Y O", "tags": "1010111101100101101110101000101111011100001000010010101001000001011011002222222111221221121211111221122211222111212121212121212122112212121112111111111111111111111111", "positions_angstrom": [[6.507, 10.887, 16.971], [9.276, 6.598, 9.133], [2.793, 0.264, 11.49], [2.996, 5.014, 5.416], [7.141, 1.98, 11.559], [6.434, 7.117, 11.062], [9.738, 5.962, 12.026], [6.55, 3.82, 13.884], [1.563, 6.036, 7.146], [8.943, 6.488, 10.699], [2.413, 9.654, 12.568], [9.256, 2.443, 7.7], [2.486, 1.594, 9.14], [3.494, 9.03, 16.748], [8.118, 1.306, 7.589], [3.415, 9.751, 13.918], [4.744, 5.715, 12.697], [5.619, 5.34, 8.687], [4.932, 1.286, 10.307], [3.458, 0.649, 10.088], [8.828, 3.055, 13.129], [3.418, 9.474, 7.67], [9.684, 2.723, 15.919], [8.483, 7.932, 8.614], [8.272, 8.654, 12.463], [4.455, 5.193, 6.118], [5.246, 6.572, 5.756], [1.819, 4.564, 6.483], [3.484, 7.521, 16.274], [4.248, 5.209, 7.776], [6.058, 1.687, 16.068], [0.888, 3.536, 10.611], [3.152, 4.43, 14.589], [8.859, 5.879, 13.38], [0.328, 7.123, 9.079], [5.735, 8.564, 12.967], [6.884, 8.494, 11.711], [2.353, 4.203, 11.07], [0.644, 3.569, 8.987], [4.739, 2.2, 7.833], [10.146, 8.079, 6.705], [4.772, 8.794, 7.094], [4.232, 8.373, 13.473], [6.522, 4.073, 8.167], [7.016, 1.912, 6.555], [3.622, 9.763, 9.272], [6.17, 6.789, 8.214], [6.714, 9.893, 10.827], [5.922, 2.996, 7.076], [5.887, 7.631, 6.841], [6.513, 0.989, 10.388], [8.675, 8.676, 7.189], [5.417, 0.75, 13.118], [8.685, 10.321, 7.237], [0.627, 2.123, 11.268], [0.257, 4.085, 6.38], [2.465, 3.141, 7.004], [0.528, 6.884, 12.539], [2.119, 8.528, 7.523], [7.323, 1.287, 9.004], [10.026, 3.853, 7.833], [3.101, 0.407, 6.937], [5.366, 3.873, 5.816], [5.839, 5.662, 11.515], [0.922, 7.451, 7.586], [7.376, 3.338, 12.524], [7.075, 4.603, 11.564], [9.201, 5.213, 8.234], [1.794, 3.654, 15.151], [5.073, 5.227, 10.166], [3.167, 1.871, 7.684], [7.318, 8.254, 6.351], [10.072, 2.879, 22.517], [8.717, 9.883, 23.977], [3.466, 6.378, 23.987], [8.717, 6.378, 23.979], [10.085, 6.378, 22.51], [7.415, 4.626, 23.616], [10.084, 9.88, 22.508], [0.25, 7.865, 18.592], [4.524, 6.451, 16.903], [7.849, 6.677, 18.833], [2.17, 8.128, 23.617], [7.422, 8.129, 23.608], [1.789, 5.664, 19.163], [8.658, 1.143, 22.027], [6.267, 2.881, 24.045], [0.593, 2.819, 18.229], [8.955, 8.152, 19.833], [3.408, 4.621, 22.036], [1.814, 2.082, 14.741], [2.162, 1.131, 23.624], [3.102, 8.121, 12.261], [4.677, 10.117, 20.347], [4.571, 1.766, 15.525], [6.267, 3.164, 16.782], [5.916, 10.024, 18.798], [1.014, 2.879, 24.046], [5.937, 4.626, 22.232], [5.612, 2.889, 18.742], [3.174, 4.604, 19.939], [4.832, 6.379, 22.514], [0.689, 4.626, 22.234], [6.277, 6.384, 24.037], [1.733, 1.249, 17.691], [6.932, 1.502, 19.308], [3.421, 8.131, 22.033], [5.936, 1.133, 22.232], [4.82, 2.88, 22.524], [9.78, 1.146, 18.274], [3.153, 0.996, 19.889], [4.677, 6.228, 20.278], [6.278, 9.877, 24.038], [8.808, 9.171, 17.879], [5.947, 8.13, 22.22], [9.334, 0.222, 14.073], [7.415, 1.132, 23.616], [7.47, 9.651, 20.041], [4.832, 9.88, 22.516], [0.568, 9.889, 18.236], [3.458, 2.882, 24.005], [0.701, 6.202, 17.638], [8.659, 4.62, 22.028], [8.743, 4.774, 19.816], [1.025, 6.382, 24.041], [9.877, 4.584, 18.14], [3.466, 9.882, 23.988], [4.506, 2.88, 20.428], [0.688, 1.133, 22.233], [3.407, 1.142, 22.038], [5.7, 6.189, 18.648], [4.044, 7.326, 14.68], [2.164, 4.626, 23.623], [8.709, 2.881, 23.996], [4.437, 1.187, 18.316], [0.699, 8.13, 22.224], [6.096, 8.158, 17.945], [8.672, 8.131, 22.023], [8.654, 0.953, 20.004], [7.932, 7.663, 16.816], [10.006, 9.903, 20.299], [1.024, 9.876, 24.04], [6.837, 4.458, 19.28], [9.603, 6.651, 16.187], [7.328, 1.604, 15.067], [2.058, 9.976, 19.509], [0.711, 4.344, 14.121], [0.48, 9.856, 16.214], [0.144, 1.72, 13.299], [1.976, 2.881, 19.707], [9.635, 2.879, 20.205], [2.881, 0.517, 15.993], [4.399, 4.488, 18.326], [0.918, 9.803, 13.006], [8.878, 0.44, 16.26], [2.326, 5.518, 12.676], [2.015, 6.883, 16.296], [7.957, 8.901, 15.296], [8.918, 4.437, 15.129], [10.438, 4.623, 11.414], [5.261, 4.826, 15.284], [6.991, 5.841, 16.083], [7.123, 0.201, 13.497], [9.761, 6.35, 20.466], [9.861, 8.538, 14.081], [1.518, 3.983, 16.709]]}, "run_times": ["melt and quench of 2 cells with the learned potential PET-MAD, 64 runs (166 atoms): 2,122 to 6,489 s each on 4 vCPUs (AMD EPYC, Intel Xeon).", "r²SCAN relaxation, 128 runs (166 atoms): 437 to 18,633 s each on 16 vCPUs (AMD EPYC, Intel Xeon).", "HSE06 single point, 4 runs (166 atoms): 492 to 839 s each on 16 vCPUs (AMD EPYC)."]}